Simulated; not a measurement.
{"formula": "Hf2SbTe2", "space_group": "R-3m", "property": "one free layer's structure and bands, and the energy to peel it off the crystal", "method": {"name": "r²SCAN+rVV10", "program": "dft", "known_error": "In our tests its exfoliation energies lay within the wide scatter of measurements for three crystals and 35% under the one measurement for a fourth, and of gapless layers only graphene has been compared, whose work function it put 0.3 eV too low."}, "notes": ["The layer's values leave out spin–orbit coupling.", "The shortest contact between the crystal's layers is Te–Te.", "The layer was relaxed with about 14 Å of vacuum between its images, keeping its symmetry, and wasn't tested for distortions or unstable vibrations. Its cell is converged to about 0.3% by its stress, with any steps made between relaxations in fixed cells.", "The space group and the ground state are the bulk crystal's, as are the sizes of the errors in the later notes, though their warnings about the method hold for the layer too."], "structure": {"free_layer": {"layer_group_in_its_standard_setting": "p-3m1", "cell": {"a": 4.01, "b": 4.01, "gamma": 120.0}, "columns": ["element", "x", "y", "height_Å"], "atoms": [["Hf", 0.6667, 0.3333, -1.708], ["Hf", 0.3333, 0.6667, 1.708], ["Sb", 0.0, 0.0, 0.0], ["Te", 0.3333, 0.6667, -3.425], ["Te", 0.6667, 0.3333, 3.425]], "relaxed_in": "r²SCAN+rVV10"}, "bulk_crystal": {"cell": {"a": 4.01, "c": 30.293}, "sites": [["Hf", "6c", 0, 0, 0.3897], ["Sb", "3a", 0, 0, 0], ["Te", "6c", 0, 0, 0.2203]], "relaxed_in": "r²SCAN+rVV10", "starting_structure": "a calculated one from the Alexandria database"}}, "values": {"exfoliation_energy_meV_per_Å2": 21.9, "exfoliation_energy_meV_per_atom": 61, "layer_band_gap_eV": 0.0, "layer_states_at_fermi_level_per_eV_per_atom": 0.33, "layer_work_function_eV": 4.61, "layer_magnetic_order": "none", "layer_thickness_between_outermost_nuclei_Å": 6.85, "layer_strain_when_freed_percent": 0.0, "layer_spacing_in_the_crystal_Å": 10.1, "shortest_contact_between_layers_Å": 3.99}, "ground_state": {"method": "r²SCAN+rVV10", "program": "dft", "energy_above_hull_meV_per_atom": 68, "magnetic_order": "none"}, "run_times": {"this_property": ["r²SCAN+rVV10 single point, 7 runs (5 atoms): from 15 s (196 k-points, cell with vacuum) to 92 s (1,372 k-points) on 4 vCPUs (Intel Xeon), summing to 4.9 min.", "r²SCAN+rVV10 single point (5 atoms, 1,372 k-points): 30 s on 16 vCPUs (Intel Xeon).", "r²SCAN+rVV10 relaxation in a fixed cell, 2 runs (5 atoms, 196 k-points, cell with vacuum): 6 s (2 steps) and 7 s (4 steps) on 16 vCPUs.", "r²SCAN+rVV10 single point with band energies (5 atoms, 196 k-points, bands at 115 k-points, cell with vacuum): 14 s on 16 vCPUs (Intel Xeon).", "Together these used 35 vCPU-minutes."]}}